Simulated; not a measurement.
{"formula": "Rb2Na2IrO4", "space_group": "P2_1/c", "property": "Mössbauer parameters", "of": {"nucleus": "193Ir"}, "method": {"name": "r²SCAN", "program": "dft", "known_error": "These runs use the DFT code's usual PAW data, as the ground state did."}, "notes": ["The hyperfine field rests on the calculated magnetic order, leaves out its orbital and dipolar parts, which can be as large, and isn't given as a value. It has hardly been tested at this nucleus, and may be several times off.", "Spin–orbit coupling is left out, which can move the gradients at and beside Ir. In our tests it moved some heavy elements' by next to nothing, and Bi's in Bi₂Se₃ by over half.", "The gradients are those of the magnetic state, whose order, uneven filling of the orbitals or slight distortion can give a site a gradient or an asymmetry that the structure's symmetry forbids.", "The gradient at Ir depends on how its open d shell is filled, which spin–orbit coupling, left out here, can change. In our tests on four salts of Fe with nearly degenerate d orbitals, the splittings were mostly 1.6 to 3 times too large.", "The remaining notes are on the crystal's structure and ground state.", "With spin–orbit coupling a gap in r²SCAN is usually too narrow, so it needn't be nearer the real one than the gap without.", "The magnetic orders were compared without spin–orbit coupling, which is strong on Ir, and can change which is lowest.", "r²SCAN can choose the wrong magnetic order, or give one to a crystal that really has none."], "caution": "The crystal's structure or ground state is in some doubt; see the notes after the results.", "structure": {"cell": {"a": 6.276, "b": 10.962, "c": 9.789, "beta": 115.68}, "sites": [["Rb", "4e", 0.1472, 0.1325, 0.2723], ["Rb", "4e", 0.1763, 0.6328, 0.0057], ["Na", "4e", 0.0642, 0.1095, 0.9113], ["Na", "4e", 0.4417, 0.6115, 0.4096], ["Ir", "4e", 0.4913, 0.1332, 0.7375], ["O", "4e", 0.2317, 0.0479, 0.746], ["O", "4e", 0.2465, 0.7214, 0.7631], ["O", "4e", 0.2832, 0.2284, 0.5689], ["O", "4e", 0.2915, 0.5445, 0.5869]], "relaxed_in": "r²SCAN", "starting_structure": "a calculated one from the Materials Project"}, "values": {"sites": {"Ir": {"isomer_shift_mm_per_s": 1.79, "quadrupole_splitting_mm_per_s": 8.2, "Vzz_1e21_V_per_m2": 53.1, "asymmetry": 0.11, "Vzz_axis": "at 89° to its shortest bond (to O)", "contact_hyperfine_field_T": null}}}, "ground_state": {"method": "r²SCAN", "program": "dft", "energy_above_hull_meV_per_atom": 0, "magnetic_order": "antiferromagnetic"}, "notes_on_the_results": {"notes": ["The parameters are for atoms at rest. Velocities are for the γ ray of 73 keV. The splitting has the sign of eQVzz, for the ground level's tabulated quadrupole moment Q of +751 mb (Stone, IAEA, INDC(NDS)-0833, 2021).", "At Ir the calculation gives a contact hyperfine field of size 81.8 T.", "By Löwdin's projections in the DFT code, Ir's d orbitals hold 6.99 electrons, and dxy + dx²−y² − (dxz + dyz)/2 − dz² is −0.77, with z along the axis of Vzz. These counts move charge from anions to cations, so they compare only between sites with like neighbours, and to about 0.03 electron. A positive imbalance makes Vzz more positive, but uneven p orbitals, which aren't counted, often outweigh it.", "The isomer shift is against Ir metal, from the density at the nucleus by a straight line that is fitted to the measured shifts of 7 sites. So few sites make the known error itself unsure, and five of them are complex ions, which we calculated in salts of our own choice.", "The remaining notes are on the crystal's structure and ground state.", "The ground state's band edges weren't searched for again with spin–orbit coupling, so its gap with that may be too wide.", "Without a U, the gap in r²SCAN of a compound with moments on an open d shell can be several times too narrow."]}, "run_times": {"this_property": ["r²SCAN single point with electric field gradients (72 atoms, 36 k-points, spin-polarised): 2.4 min on 16 vCPUs (Intel Xeon).", "r²SCAN single point (72 atoms, 36 k-points, spin-polarised): 1.9 min on 16 vCPUs (AMD EPYC).", "Together these used 69 vCPU-minutes."]}}